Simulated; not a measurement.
{"formula": "SrMg4Ni", "space_group": "Pmma", "property": "orbital make-up of the electronic states", "method": {"name": "r²SCAN, with Löwdin's projections of the states", "program": "our DFT code", "known_error": "In our tests on 61 crystals, our DFT code and VASP agreed within 0.05 eV on a centre and 1 point on a share nine times in ten, but another choice of orbitals often changes a share by 10 to 60% of itself, and typically moves a centre by 0.1 eV, or by 0.3 for an early metal's d and 0.7 for a metal's p."}, "notes": ["Our DFT code projects the states on free atoms' orbitals, made orthogonal by Löwdin's method, and our own script averages over energy, so counts and shares are approximate.", "A shell's centre is the mean energy of the middle 80% of its filled states, over all its element's atoms, and its marks are the means around their 10% and 90% points. Its count includes its share of the bonds, so a formally empty shell has one too.", "Energies are from the Fermi level, and states are counted down to −12 eV. A shell may have gaps between its marks, so its centre is a mean and needn't be a level. Weight in a distant band can pull a mark far out, and the centre too.", "Densities of states are of both spins, and are converged to about 5%, except beside narrow peaks and in dips. Those at the Fermi level are averaged over about 0.1 eV, so beside a steep edge they take in its tail.", "The empty d shell of Sr is projected on for the shares, and not for the counts.", "The d shell of Sr is wide enough to take in part of the neighbours' states, so its weight at the Fermi level can be too high."], "caution": "Some of these results are doubtful; see the notes after them.", "values": {"filled_shells": {"Ni 3d": {"electrons_per_atom": 9.2, "centre_eV": -1.43, "lower_mark_eV": -2.0, "upper_mark_eV": -0.9}}, "states_at_the_fermi_level_per_eV_per_atom": 0.58, "mean_states_per_eV_per_atom_in_ranges_from_the_fermi_level": {"−1.5 to 0 eV": 1.03, "−0.3 to 0 eV": 0.61, "0 to 0.3 eV": 0.54, "0 to 1.5 eV": 0.43}, "shares_at_the_fermi_level_percent": {"Sr 4d": 28, "Ni 3d": 14, "the rest": 58}, "states_at_the_fermi_level_per_eV_per_atom_of_its_element": {"Sr 4d": 0.96, "Ni 3d": 0.49}}, "structure": {"cell": {"a": 8.763, "b": 4.217, "c": 7.802}, "sites": [["Sr", "2e", 0.25, 0, 0.4121], ["Mg", "2a", 0, 0, 0], ["Mg", "2f", 0.25, 0.5, 0.0394], ["Mg", "4j", 0.0713, 0.5, 0.7161], ["Ni", "2e", 0.25, 0, 0.816]], "relaxed_in": "r²SCAN", "starting_structure": "a calculated one from the Alexandria database"}, "ground_state": {"method": "r²SCAN", "program": "our DFT code", "energy_above_hull_meV_per_atom": 44, "magnetic_order": "none"}, "notes_on_the_results": {"notes": ["Within 1.5 eV of the Fermi level the density of states, per eV and atom and averaged over about 0.1 eV, is highest (2.91) at −1.45 eV. It stays above half of that from −1.68 to −1.18 eV, which reaches beyond those 1.5 eV. Within 1.5 eV of the Fermi level it is lowest (0.30) at +1.35 eV.", "The rest of the states lies in shells that aren't named, such as most elements' outer s, or in no orbital, as between the atoms. At the Fermi level it is so large that the named shells are a poor description. Most metals' empty p shells aren't projected on, so their neighbours' counts and shares take in part of that weight."]}, "run_times": {"this_property": ["Our DFT code, r²SCAN single point with density of states, 2 runs (12 atoms, 180 k-points, 1,152-point k-mesh for the density of states): 26 to 28 s each on 16 vCPUs (AMD EPYC).", "Of these, the runs added for the analysis of the shells (methods run: r²SCAN) used 6.9 vCPU-minutes.", "Of these, the runs added for the analysis of the Fermi level (methods run: r²SCAN) used 7.5 vCPU-minutes.", "A calculation may also rest on runs that weren't added for it."]}}